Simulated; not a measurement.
{"formula": "Ta2V4C3S3", "space_group": "C2/c", "property": "altermagnetism and spin splitting", "method": {"name": "r²SCAN", "program": "dft", "known_error": "Its classing of a given order agreed with a second analysis for all 137 antiferromagnets in our tests, so it is as sure as the calculated order and structure."}, "notes": ["In the calculated order, spins are opposed in all of the V2–V2 pairs at 2.72 Å and in all of the V1–V2 pairs at 2.73 Å. An element's sites are numbered as they come in the structure. The real crystal's pattern can be another.", "The values leave out spin–orbit coupling.", "The remaining notes are on the crystal's structure and ground state.", "r²SCAN can give a metal moments that are too large, or that the real one lacks, and can choose the wrong order."], "values": {"is_altermagnet": false, "largest_spin_moment_within_a_sphere_μB": 1.12, "best_other_order_less_best_altermagnet_meV_per_magnetic_atom": -33}, "structure": {"cell": {"a": 9.641, "b": 5.559, "c": 11.539, "beta": 106.22}, "sites": [["Ta", "8f", 0.0535, 0.086, 0.9011], ["V", "8f", 0.1141, 0.4229, 0.0922], ["V", "8f", 0.216, 0.4127, 0.4082], ["C", "4c", 0.25, 0.25, 0], ["C", "8f", 0.0827, 0.2481, 0.5001], ["S", "4e", 0, 0.567, 0.25], ["S", "8f", 0.1741, 0.0912, 0.2497]], "relaxed_in": "r²SCAN", "starting_structure": "a calculated one from the Open Quantum Materials Database"}, "ground_state": {"method": "r²SCAN", "program": "dft", "energy_above_hull_meV_per_atom": 128, "magnetic_order": "antiferromagnetic"}, "notes_on_the_results": {"notes": ["It isn't an altermagnet, since an inversion takes one spin's atoms to the other's, which makes the two spins' bands the same at every k-point. Of the orders that were searched, the best altermagnet lies 33 meV per V higher. That compares the best order of each sort on the structure and k-points of the search's rougher runs, and so leaves out what each gains by relaxing."]}}